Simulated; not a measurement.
{"formula": "Pd2HfGa", "space_group": "Fm-3m", "property": "relaxed structure and ground state", "method": {"name": "rVV10", "program": "VASP 6.6.1", "in_general": "The crystal is relaxed with density functional theory in VASP, a plane-wave PAW code, using rVV10, a nonlocal van der Waals functional, with spin. DFT starts from a learned potential's guess (PET-MAD or PET-OMat) where that lies near the starting structure, and from the starting structure too where the guess goes far. A few collinear magnetic orders are tried wherever a moment survives, and the relaxation keeps the starting symmetry unless such an order lowers it. All this is at 0 K, for perfectly ordered crystals, without zero-point energy, spin–orbit coupling or a Hubbard U. VASP gives the energies, forces and stresses, and our own optimiser moves the atoms and the cell, with the stress corrected for the finite cutoff."}, "structure": {"cell": {"a": 6.47}, "sites": [["Pd", "8c", 0.25, 0.25, 0.25], ["Hf", "4a", 0, 0, 0], ["Ga", "4b", 0.5, 0.5, 0.5]], "relaxed_in": "rVV10", "starting_structure": "a calculated one from the Alexandria database", "before_relaxation": {"space_group": "Fm-3m", "cell": {"a": 6.421}, "sites": [["Pd", "8c", 0.25, 0.25, 0.25], ["Hf", "4a", 0, 0, 0], ["Ga", "4b", 0.5, 0.5, 0.5]]}}, "values": {"volume_Å3_per_atom": 16.92, "density_g_per_cm3": 11.31, "formation_energy_eV_per_atom": -0.672, "band_gap_eV": 0.0, "magnetic_order": "none"}, "notes_on_the_results": {"notes": ["Relaxed Pd₂HfGa: space group Fm-3m, 4 atoms in the primitive cell, 16.92 Å³ per atom, 11.31 g/cm³", "Neighbours: Pd has 4 Hf at 2.80 Å, 4 Ga at 2.80 Å and 6 Pd at 3.23 Å. Hf has 8 Pd at 2.80 Å and 6 Ga at 3.23 Å. Ga has 8 Pd at 2.80 Å and 6 Hf at 3.23 Å.", "Formation energy: −0.672 eV per atom, from fcc Pd (space group Fm-3m, ferromagnetic in rVV10, unlike the real metal), hcp Hf (space group P6_3/mmc) and α-Ga (space group Cmce).", "Magnetism: no moments. No lower state came from starting with parallel spins.", "Band gap (rVV10): none, so it is a metal. The density of states at the Fermi level, averaged over about 0.1 eV, is 0.59 per eV per atom."]}, "run_times": {"this_calculation": ["The learned potential PET-MAD, first guess at the structure, which DFT may not use (4 atoms): 13 s on 4 vCPUs (Intel Xeon).", "VASP, rVV10 single point, 3 runs (4 atoms, light settings): from 16 s (7×7×7 k-mesh) to 34 s (7×7×7 k-mesh, spin-polarised) on 16 vCPUs, summing to 69 s.", "The learned potential PET-OMat, finite-difference Hessian to precondition DFT's relaxation, 2 runs (4 atoms): 9 s each on 4 vCPUs (Intel Xeon).", "VASP, rVV10 relaxation, 2 runs (4 atoms, 3 steps): 64 s (7×7×7 k-mesh) and 2.0 min (12×12×12 k-mesh) on 16 vCPUs (AMD EPYC).", "VASP, rVV10 single point with band energies (4 atoms, 9×9×9 k-mesh, bands at 72 k-points): 56 s on 16 vCPUs (AMD EPYC).", "Together these used 85 vCPU-minutes."]}}